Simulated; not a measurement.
{"material": "amorphous As₁₅Ge₁₀Sb₁₀Te₆₅", "family": "chalcogenide glasses", "design": {"Ge": 10, "As": 15, "Sb": 10, "Si": 0, "Ga": 0, "chalcogens": {"Te": 100}}, "nominal_atomic_percent": {"As": 15, "Ge": 10, "Sb": 10, "Te": 65.0}, "method": "A learned potential (a NEP fitted to r²SCAN-D3) cooled 16 melts of about 400 atoms from 1400 K at 0.5 K/ps in LAMMPS. The melts were cooled under 0.1 GPa, which was then released. The densities and neighbours are the potential's, at 300 K, over the 16 that stayed amorphous. The mean coordination counts an atom's neighbours, which lie within 1.18 times the sum of the covalent radii. The neighbours are counted in the same way. The rest are means over small cells, which the potential quenched faster. r²SCAN-D3 in the DFT code relaxed the atoms without spin, in a cell whose volume the potential had set, and HSE06 was run on the result. A gap lies between a cell's highest filled and lowest empty levels at Γ. The gap without tail states leaves about four orbitals per hundred atoms out of each band. The formation energy is from the elements' crystals, with no correction. The quench is many orders of magnitude faster than any real melt's, and the glass has no hydrogen or pores, so a deposited film may be denser or lighter. This composition may crystallise or unmix when it is really melted. In tests r²SCAN-D3 lowered the potential's resting cells by 20 to 75 meV/atom, so the potential's structures are approximate.", "check_against_measurements": {"summary": "This method's density was compared with 44 bulk chalcogenide glasses. It was 5% low on average and 12% low at worst, and a change between any two was off by 4.4% (root mean square). Between like glasses of one series it did no better than keeping the volume of an atom constant. The error follows the composition, for a reason that is unchecked. Ge–As–Se glasses with at most 25% Ge and at least 60% Se were 6 to 10% too light and GeS₂ 12%, while selenides with 33 to 40% Ge were within 2%, glasses with Ga within about 3%, and tellurides 0 to 5% too light. The number density is the same quantity over the known mean mass, so it has the same errors. No deposited film was compared, and nor was any gap, formation energy or coordination number.", "properties": {"density": {"bar": "met", "least_change_taken_as_resolved": "13%"}, "number density": {"bar": "met", "least_change_taken_as_resolved": "13%"}}}, "density_g_per_cm3": {"mean": 5.547, "standard_error": 0.008}, "atoms_per_nm3": {"mean": 29.402, "standard_error": 0.042}, "mean_coordination": {"mean": 2.734, "standard_error": 0.007}, "formation_energy_ev_per_atom": {"mean": 0.063, "standard_error": 0.003}, "r2scan_gap_ev": {"mean": 0.474, "standard_error": 0.094}, "r2scan_gap_without_tail_states_ev": {"mean": 0.976, "standard_error": 0.036}, "hse06_gap_ev": {"mean": 0.71, "standard_error": 0.13}, "hse06_gap_without_tail_states_ev": {"mean": 1.298, "standard_error": 0.043}, "each_glass_density_g_per_cm3": [5.475, 5.571, 5.563, 5.557, 5.553, 5.532, 5.588, 5.575, 5.522, 5.568, 5.516, 5.544, 5.56, 5.588, 5.504, 5.537], "neighbours": {"As": {"As": {"number": 0.694, "distance_angstrom": 2.514}, "Ge": {"number": 0.318, "distance_angstrom": 2.496}, "Sb": {"number": 0.084, "distance_angstrom": 2.749}, "Te": {"number": 1.971, "distance_angstrom": 2.682}}, "Ge": {"As": {"number": 0.477, "distance_angstrom": 2.496}, "Ge": {"number": 0.037, "distance_angstrom": 2.55}, "Sb": {"number": 0.009, "distance_angstrom": 2.807}, "Te": {"number": 3.428, "distance_angstrom": 2.667}}, "Sb": {"As": {"number": 0.127, "distance_angstrom": 2.749}, "Ge": {"number": 0.009, "distance_angstrom": 2.807}, "Sb": {"number": 0.009, "distance_angstrom": 3.078}, "Te": {"number": 3.587, "distance_angstrom": 2.964}}, "Te": {"As": {"number": 0.455, "distance_angstrom": 2.682}, "Ge": {"number": 0.527, "distance_angstrom": 2.667}, "Sb": {"number": 0.552, "distance_angstrom": 2.964}, "Te": {"number": 0.782, "distance_angstrom": 2.923}}}, "small_cells": {"asked": 6, "relaxed": 6, "with_hse06": 6, "whose_relaxation_ended_early": 0, "with_crystalline_order": 0}, "run_times": ["a learned potential's quench at 0.5 K/ps in LAMMPS, 4 melts to a run, 4 runs (400 atoms): 4,345 to 8,242 s each on 4 vCPUs (AMD EPYC).", "a learned potential's quench of 6 small cells in LAMMPS (80 atoms): 189 s on 4 vCPUs (AMD EPYC).", "r²SCAN-D3 relaxation, 6 runs (80 atoms): 123 to 259 s each on 16 vCPUs (AMD EPYC).", "r²SCAN-D3 single point, 6 runs (80 atoms): 9 to 28 s each on 16 vCPUs (AMD EPYC, Intel Xeon).", "HSE06 single point, 6 runs (80 atoms): 30 to 75 s each on 16 vCPUs (AMD EPYC, Intel Xeon)."]}